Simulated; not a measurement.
{"material": "amorphous SiO₂/largely crystalline HfO₂ with an oxide layer of 50% Be and 50% Sn", "family": "dipole layers between amorphous silica and largely crystalline hafnia", "design": {"dopant": "Sn", "codopant": "Be", "share": 50}, "added_cations_1e14_per_cm2": {"Be": 3.63, "Sn": 3.63}, "method": "Learned potentials made this structure. NEP89 quenched the two films, and PET-MAD relaxed them, and then, with every mass set to 25 u, melted the middle of the stack at 5000 K, held it at 3200 K for 4.5 ps, cooled it to 1400 K in 9 ps and then to 100 K, and relaxed it. r²SCAN at 500 eV (PAW, Γ point, dipole correction) then relaxed it for up to 12 steps, towards 0.12 eV/Å. Atoms tagged 0 stayed where the potentials put them, and those tagged 2 moved as one body. The undoped stacks' and crystalline oxides' values were calculated beforehand in the DFT code, with the same PAW files. A threshold shift is the vacuum step of a blank, which is the same stack with a layer of HfO₂, less this stack's.", "check_against_measurements": "This method missed its check: for six elements, differences between mean shifts were 0.32 V off, where 0.25 was allowed and predicting no change gives 0.44. That supports a large change's direction, and not its size. The other quantities are unchecked. No measured shift was compared for Be. No measured shift was compared for Sn.", "limits": "There is no silicon channel, gate metal or fixed charge, and the layer was put at the interface by hand. The potentials have no explicit long-range electrostatics. PET-MAD's energies favour large dipoles more than r²SCAN's do, so it probably exaggerates differences between layers. The slab's free faces can set its gap. The melt's height is fixed by an assumed volume for each oxide, which the added thickness mostly repeats.", "note": "This is one small glass. Its step scatters from glass to glass by 0.6 to 1.2 V, depending on the layer, so only the mean of many is a prediction. A state's shares are as the DFT code divides it among the atoms, and another division would give other shares.", "zero_of_the_shifts": "The blank only adds HfO₂ to HfO₂, which should shift nothing, yet its vacuum step lies 0.26 ± 0.05 V from that of the stack with no layer, for an unknown cause. So the zero of these shifts is unsure by about that much, and those from the blank were mostly more negative than the measured ones.", "threshold_shift_of_all_cells_V": {"mean": -0.002, "standard_error": 0.074, "cells": 120, "mean_from_the_stack_with_no_layer": 0.257}, "r2SCAN": {"vacuum_step_hafnia_less_silica_eV": -2.238, "slab_gap_eV": 3.111, "highest_filled_state_shares": {"O": 0.93, "Si": 0.0, "Hf": 0.02, "Sn": 0.0, "Be": 0.04}, "lowest_empty_state_shares": {"O": 0.54, "Si": 0.03, "Hf": 0.04, "Sn": 0.37, "Be": 0.02}, "threshold_shift_V": 0.824, "largest_force_left_eV_per_angstrom": 0.367, "dopants": {"Be": {"effective_coordination_number": 3.14, "oxygen_bond_angstrom": 1.563, "share_of_its_oxygens_on_Si": 0.45, "share_of_its_oxygens_on_Hf": 0.45}, "Sn": {"effective_coordination_number": 4.49, "oxygen_bond_angstrom": 2.016, "share_of_its_oxygens_on_Si": 0.47, "share_of_its_oxygens_on_Hf": 0.35}}, "Si_O_Si_bridges": 43, "oxygens_on_one_Si": 10, "O_O_bonds": 0}, "structure_from_the_learned_potentials": {"cell_angstrom": [10.5, 10.5, 28.0], "elements": "O O O O O Si Si O Si Si Si O Si Si O O O Si O Si Si O O Si Si Si O O O O O Si O O O O O O O O Si O O O Si O O O O O O O O Si O O O Si Si O Si Si Si O Si O Si O O O O O Hf O O O Hf O Hf O O O O O O O Hf O O O Hf Hf O O O O Hf O O O O O O Hf Hf O Hf O Hf O O Hf O O Hf Hf O O Hf O Hf O Hf O Hf O Hf O O Hf O Hf O O Hf O O O O O O O Hf Hf Sn Be Be O Be O O Sn O O O O O Be Sn O O O O Sn", "tags": "10101100000011110010110100110001001100111010000101011100101101001011011021122222121211221221222121211111111222211122211221121112221212122121121111111111111111111111", "positions_angstrom": [[9.575, 7.264, 10.005], [6.463, 9.793, 5.051], [8.45, 5.902, 12.002], [7.145, 3.904, 5.432], [7.208, 2.852, 12.465], [9.331, 0.744, 8.814], [5.062, 9.721, 5.889], [4.737, 3.018, 5.975], [2.286, 0.317, 5.968], [1.471, 7.931, 7.237], [6.609, 5.971, 8.324], [3.157, 4.156, 7.705], [2.106, 5.539, 11.671], [9.663, 5.938, 10.93], [1.213, 8.194, 8.886], [2.306, 4.316, 12.675], [5.326, 6.929, 7.949], [5.747, 4.28, 6.166], [3.188, 6.615, 12.161], [3.699, 2.698, 7.164], [0.09, 8.555, 10.056], [5.257, 3.303, 10.575], [3.79, 0.089, 5.332], [5.781, 3.552, 12.091], [8.681, 3.822, 5.999], [6.807, 9.943, 8.318], [9.872, 9.94, 9.594], [4.34, 8.766, 11.415], [4.597, 8.189, 5.779], [6.177, 4.528, 7.717], [0.676, 4.201, 8.343], [4.16, 2.217, 9.976], [8.748, 3.639, 7.619], [8.982, 10.395, 5.112], [0.536, 6.04, 11.817], [6.814, 5.946, 9.9], [1.889, 9.407, 6.68], [8.011, 6.479, 7.603], [9.789, 2.131, 9.515], [7.692, 0.723, 8.792], [2.172, 4.136, 9.006], [4.516, 2.015, 8.383], [5.915, 5.178, 12.244], [9.978, 0.842, 7.328], [9.97, 1.032, 5.712], [5.452, 10.163, 7.428], [8.366, 7.775, 5.289], [2.616, 2.834, 9.877], [2.732, 6.909, 6.985], [0.426, 8.736, 11.664], [0.962, 0.732, 5.104], [4.646, 3.009, 13.086], [4.2, 0.97, 10.939], [3.716, 8.013, 12.714], [9.45, 2.54, 5.352], [2.49, 1.681, 6.842], [6.664, 7.698, 11.876], [7.912, 9.303, 5.63], [5.963, 9.022, 11.174], [6.402, 9.058, 9.614], [9.066, 6.73, 6.343], [6.933, 6.153, 11.484], [4.341, 6.862, 6.64], [4.889, 5.607, 5.735], [4.153, 2.001, 14.239], [9.337, 5.275, 5.662], [9.763, 3.615, 8.876], [6.333, 10.294, 12.035], [0.046, 7.358, 6.673], [2.319, 5.349, 10.075], [9.401, 4.609, 10.081], [7.828, 9.237, 7.263], [9.554, 9.498, 21.409], [1.515, 5.83, 18.453], [9.141, 2.414, 15.548], [0.166, 0.748, 21.13], [6.885, 7.748, 22.5], [5.734, 2.498, 22.94], [4.294, 2.496, 21.42], [2.926, 9.489, 22.882], [10.232, 3.384, 13.13], [0.482, 5.998, 22.945], [1.362, 2.684, 18.749], [5.734, 6.001, 22.94], [3.925, 4.377, 17.274], [9.225, 0.403, 17.243], [6.886, 4.248, 22.505], [2.924, 5.993, 22.893], [4.023, 9.496, 19.225], [0.167, 4.246, 21.133], [9.551, 2.498, 21.412], [2.752, 7.762, 18.714], [2.888, 0.746, 20.934], [5.414, 4.246, 21.124], [2.925, 2.488, 22.898], [4.4, 7.681, 17.453], [9.552, 5.998, 21.408], [3.992, 2.568, 19.299], [0.482, 2.495, 22.949], [4.922, 8.107, 13.872], [6.472, 4.015, 17.715], [6.296, 1.055, 17.937], [0.86, 4.036, 16.19], [5.055, 2.552, 17.412], [0.321, 6.147, 16.724], [3.822, 0.884, 17.412], [0.284, 9.448, 17.157], [5.415, 7.744, 21.114], [4.297, 5.994, 21.419], [2.892, 7.734, 20.934], [8.173, 2.502, 22.877], [8.249, 7.712, 18.788], [1.589, 7.791, 17.019], [6.728, 6.625, 16.16], [1.634, 7.743, 22.519], [1.632, 4.243, 22.525], [8.142, 4.248, 20.921], [6.14, 9.532, 15.548], [5.317, 5.899, 17.657], [8.142, 0.752, 20.92], [6.882, 0.749, 22.503], [6.84, 6.196, 18.921], [2.456, 0.848, 18.8], [8.173, 9.499, 22.87], [2.638, 4.246, 18.864], [5.13, 2.29, 15.49], [7.982, 0.439, 18.744], [2.889, 4.236, 20.941], [0.483, 9.496, 22.947], [4.299, 9.494, 21.411], [9.316, 9.413, 19.336], [1.634, 0.744, 22.521], [0.738, 9.386, 15.127], [0.17, 7.749, 21.125], [8.126, 4.486, 18.773], [5.734, 9.498, 22.933], [8.174, 6.002, 22.872], [1.513, 9.498, 18.847], [8.144, 7.746, 20.918], [6.886, 9.152, 18.364], [4.015, 5.973, 19.317], [5.412, 0.748, 21.118], [10.292, 2.281, 17.121], [5.039, 9.714, 17.34], [6.887, 7.952, 14.59], [4.961, 0.486, 12.156], [2.333, 9.268, 14.968], [1.169, 0.832, 17.095], [7.808, 5.438, 15.934], [3.613, 9.555, 15.733], [8.941, 5.08, 16.989], [0.223, 8.092, 13.593], [9.374, 5.999, 19.356], [8.729, 8.224, 14.061], [4.442, 0.474, 13.675], [8.986, 2.543, 18.864], [2.428, 8.603, 13.535], [4.751, 9.683, 14.658], [1.308, 3.696, 14.234], [0.524, 6.425, 14.74], [7.636, 4.91, 14.577], [9.498, 7.756, 17.171], [2.594, 2.242, 14.607], [8.455, 3.305, 13.919]]}, "structure_after_r2SCAN": {"cell_angstrom": [10.5, 10.5, 28.0], "elements": "O O O O O Si Si O Si Si Si O Si Si O O O Si O Si Si O O Si Si Si O O O O O Si O O O O O O O O Si O O O Si O O O O O O O O Si O O O Si Si O Si Si Si O Si O Si O O O O O Hf O O O Hf O Hf O O O O O O O Hf O O O Hf Hf O O O O Hf O O O O O O Hf Hf O Hf O Hf O O Hf O O Hf Hf O O Hf O Hf O Hf O Hf O Hf O O Hf O Hf O O Hf O O O O O O O Hf Hf Sn Be Be O Be O O Sn O O O O O Be Sn O O O O Sn", "tags": "10101100000011110010110100110001001100111010000101011100101101001011011021122222121211221221222121211111111222211122211221121112221212122121121111111111111111111111", "positions_angstrom": [[9.387, 7.399, 9.947], [6.463, 9.793, 5.051], [8.344, 5.956, 11.948], [7.145, 3.904, 5.432], [6.881, 2.929, 12.376], [9.267, 0.823, 8.775], [5.062, 9.721, 5.889], [4.737, 3.018, 5.975], [2.286, 0.317, 5.968], [1.471, 7.931, 7.237], [6.609, 5.971, 8.324], [3.157, 4.156, 7.705], [2.001, 5.769, 11.639], [9.537, 6.044, 10.82], [1.159, 8.194, 8.861], [2.177, 4.807, 12.895], [5.326, 6.929, 7.949], [5.747, 4.28, 6.166], [2.944, 7.002, 12.014], [3.699, 2.698, 7.164], [-0.013, 8.621, 9.936], [5.207, 3.605, 10.326], [3.79, 0.089, 5.332], [5.543, 3.746, 11.903], [8.681, 3.822, 5.999], [6.807, 9.943, 8.318], [9.761, 9.987, 9.494], [4.211, 8.996, 11.232], [4.597, 8.189, 5.779], [6.177, 4.528, 7.717], [0.676, 4.201, 8.343], [4.238, 2.328, 9.926], [8.748, 3.639, 7.619], [8.982, 10.395, 5.112], [0.434, 6.181, 11.588], [6.771, 6.042, 9.898], [1.889, 9.407, 6.68], [8.011, 6.479, 7.603], [9.743, 2.177, 9.532], [7.631, 0.787, 8.733], [2.18, 4.129, 9.028], [4.516, 2.015, 8.383], [5.724, 5.331, 12.192], [9.978, 0.842, 7.328], [9.97, 1.032, 5.712], [5.452, 10.163, 7.428], [8.366, 7.775, 5.289], [2.638, 2.803, 9.886], [2.732, 6.909, 6.985], [0.397, 8.898, 11.481], [0.962, 0.732, 5.104], [4.212, 3.212, 12.612], [4.682, 1.133, 10.865], [3.453, 8.4, 12.559], [9.45, 2.54, 5.352], [2.49, 1.681, 6.842], [6.472, 7.759, 11.896], [7.912, 9.303, 5.63], [5.827, 9.101, 11.138], [6.441, 9.136, 9.666], [9.066, 6.73, 6.343], [6.82, 6.234, 11.473], [4.341, 6.862, 6.64], [4.889, 5.607, 5.735], [3.822, 2.346, 13.911], [9.337, 5.275, 5.662], [9.745, 3.655, 8.871], [6.316, 10.144, 12.286], [0.046, 7.358, 6.673], [2.372, 5.322, 10.114], [9.276, 4.719, 9.97], [7.828, 9.237, 7.263], [9.366, 10.194, 20.982], [1.353, 6.525, 18.157], [9.524, 3.027, 15.026], [-0.021, 1.444, 20.703], [6.697, 8.444, 22.073], [5.546, 3.194, 22.512], [4.107, 3.192, 20.993], [2.738, 10.186, 22.455], [10.097, 3.68, 12.6], [0.294, 6.695, 22.518], [1.216, 3.33, 18.444], [5.547, 6.698, 22.512], [3.761, 5.072, 16.816], [9.039, 1.151, 16.851], [6.698, 4.945, 22.078], [2.737, 6.689, 22.466], [3.852, 10.21, 18.837], [-0.021, 4.942, 20.706], [9.363, 3.194, 20.985], [2.588, 8.403, 18.301], [2.701, 1.443, 20.507], [5.226, 4.942, 20.696], [2.738, 3.185, 22.471], [4.273, 8.361, 17.101], [9.365, 6.694, 20.981], [3.855, 3.286, 18.873], [0.294, 3.192, 22.522], [4.605, 8.529, 13.742], [6.306, 4.685, 17.29], [6.157, 1.777, 17.471], [0.835, 4.631, 15.998], [4.871, 3.254, 16.969], [0.118, 6.766, 16.432], [3.672, 1.584, 17.031], [0.064, 10.099, 16.887], [5.228, 8.44, 20.687], [4.109, 6.69, 20.992], [2.704, 8.43, 20.507], [7.985, 3.198, 22.45], [8.047, 8.407, 18.378], [1.371, 8.443, 16.672], [6.564, 7.178, 15.591], [1.446, 8.44, 22.092], [1.444, 4.939, 22.098], [7.954, 4.944, 20.493], [5.914, 10.076, 15.245], [5.166, 6.584, 17.13], [7.954, 1.448, 20.493], [6.695, 1.445, 22.076], [6.658, 6.896, 18.438], [2.322, 1.484, 18.42], [7.985, 10.195, 22.443], [2.496, 4.934, 18.421], [4.79, 2.931, 15.06], [7.796, 1.153, 18.34], [2.702, 4.932, 20.514], [0.295, 10.192, 22.519], [4.111, 10.191, 20.984], [9.175, 10.108, 18.881], [1.446, 1.44, 22.094], [0.506, 10.069, 14.84], [-0.018, 8.445, 20.698], [7.925, 5.181, 18.358], [5.546, 10.194, 22.506], [7.986, 6.698, 22.445], [1.365, 10.136, 18.505], [7.956, 8.442, 20.491], [6.706, 9.881, 18.034], [3.863, 6.618, 18.885], [5.224, 1.444, 20.691], [10.222, 2.943, 16.906], [4.891, 10.414, 17.002], [6.68, 8.66, 14.058], [5.165, 0.712, 12.202], [2.092, 9.91, 14.711], [1.011, 1.46, 16.8], [7.627, 5.964, 15.486], [3.342, 10.154, 15.526], [8.767, 5.684, 16.58], [0.032, 8.67, 13.415], [9.187, 6.697, 18.92], [8.554, 8.772, 13.657], [4.325, 0.826, 13.487], [8.824, 3.242, 18.534], [2.21, 9.13, 13.327], [4.464, 10.063, 14.465], [0.94, 3.849, 14.059], [0.248, 7.023, 14.504], [7.38, 5.068, 14.336], [9.283, 8.414, 16.782], [2.238, 2.363, 14.255], [8.351, 3.681, 13.475]]}, "run_times": ["melt and quench of 2 cells with the learned potential PET-MAD, 64 runs (164 atoms): 2,167 to 7,486 s each on 4 vCPUs (AMD EPYC, Intel Xeon).", "r²SCAN relaxation, 128 runs (164 atoms): 135 to 988 s each on 16 vCPUs (AMD EPYC, Intel Xeon).", "HSE06 single point, 4 runs (164 atoms): 730 to 1,393 s each on 16 vCPUs (AMD EPYC, Intel Xeon)."]}